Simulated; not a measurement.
{"formula": "RbCeMnSe3", "space_group": "Cmcm", "property": "Bader charges", "method": {"name": "r²SCAN+rVV10, with Bader's analysis of the density", "program": "our DFT code", "known_error": "In our tests on over 100 crystals, our DFT code's and VASP's mean charges of an element differed by 0.01 e in the median, and by about 0.3 e at most, in perchlorates, where our DFT code's match a calculation with all the electrons."}, "notes": ["A Bader charge is not an oxidation state: in a salt it's usually smaller, and in an alloy it also counts how the atoms share the space.", "Our own script averages the atoms' charges, and gives any maximum of the density on a bond between two like atoms of a non-metal or metalloid to those atoms.", "The remaining notes are on the crystal's structure and ground state.", "r²SCAN leaves the 4f electron of trivalent Ce at the Fermi level, which can make an insulator a metal. A partly filled 4f shell has several states in r²SCAN, and a calculation can end in one that is up to 0.1 eV per atom above the lowest.", "r²SCAN+rVV10 can choose the wrong magnetic order, or give one to a crystal that really has none."], "caution": "The crystal's structure or ground state is in some doubt; see the notes after the results.", "values": {"mean_charges_e": {"Rb": 0.82, "Ce": 1.79, "Mn": 1.02, "Se": -1.21}, "mean_basin_volumes_Å3": {"Rb": 28.9, "Ce": 21.1, "Mn": 14.7, "Se": 39.4}}, "structure": {"cell": {"a": 4.314, "b": 14.821, "c": 11.441}, "sites": [["Rb", "4c", 0, 0.2572, 0.25], ["Ce", "4a", 0, 0, 0], ["Mn", "4c", 0, 0.5375, 0.25], ["Se", "4c", 0, 0.9408, 0.25], ["Se", "8f", 0, 0.372, 0.567]], "relaxed_in": "r²SCAN+rVV10", "starting_structure": "a calculated one from the Alexandria database"}, "ground_state": {"method": "r²SCAN+rVV10", "program": "our DFT code", "energy_above_hull_meV_per_atom": 15, "magnetic_order": "antiferromagnetic"}, "notes_on_the_results": {"notes": ["The remaining notes are on the crystal's structure and ground state.", "Beside the open 4f shell of trivalent Ce, the gap in r²SCAN+rVV10 usually opens at the 4f levels, and one of this size was typically a third of HSE06's in our tests."]}, "run_times": {"this_property": ["Our DFT code, r²SCAN+rVV10 single point with Bader charges (24 atoms, 60 k-points, spin-polarised): 3.4 min on 16 vCPUs (Intel Xeon)."]}}